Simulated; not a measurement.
{"formula": "Rb3NaZn2F9", "space_group": "P-3m1", "property": "electric field gradients and quadrupole couplings", "method": {"name": "r²SCAN", "program": "dft", "known_error": "In our tests on 74 crystals, none a known magnet or with a U, 83 quadrupole couplings lay typically 10% from the measured ones, but small ones can be far off, and in four salts with nearly degenerate d orbitals Fe's Mössbauer splittings were mostly 1.6 to 3 times too large."}, "notes": ["The gradients are for atoms at rest. Vzz is the tensor's principal value of largest size. A coupling is the size of eQVzz/h, for the isotope's tabulated quadrupole moment Q (Stone, IAEA, INDC(NDS)-0833, 2021). A site's number counts its element's sites in the structure's order.", "The gradients are those of the magnetic state, whose order, uneven filling of the orbitals or slight distortion can give a site a gradient or an asymmetry that the structure's symmetry forbids. Where it makes a site's atoms differ, the largest is given. An NQR line leaves out the hyperfine field of that order, which would split it.", "The remaining notes are on the crystal's structure and ground state.", "Without a U, r²SCAN can turn an insulating oxide or halide with moments into a metal.", "r²SCAN can give a metal moments that are too large, or that the real one lacks, and can choose the wrong order."], "caution": "Some of these results are doubtful; see the notes after them.", "structure": {"cell": {"a": 5.867, "c": 7.252}, "sites": [["Rb", "1a", 0, 0, 0], ["Rb", "2d", "1/3", "2/3", 0.3443], ["Na", "1b", 0, 0, 0.5], ["Zn", "2d", "1/3", "2/3", 0.8402], ["F", "3e", 0.5, 0, 0], ["F", "6i", 0.1761, 0.8239, 0.6884]], "relaxed_in": "r²SCAN", "starting_structure": "a calculated one from the Alexandria database"}, "values": {"sites": {"Rb1": {"Vzz_1e21_V_per_m2": -1.66, "asymmetry": 0.0, "isotope": "87Rb", "quadrupole_coupling_size_MHz": 5.36, "highest_NQR_line_MHz": 2.68}, "Rb2": {"Vzz_1e21_V_per_m2": 0.92, "asymmetry": 0.0, "isotope": "87Rb", "quadrupole_coupling_size_MHz": 2.96, "highest_NQR_line_MHz": 1.48}, "Na": {"Vzz_1e21_V_per_m2": -0.43, "asymmetry": 0.0, "Vzz_axis": "along c", "isotope": "23Na", "quadrupole_coupling_size_MHz": 1.07, "highest_NQR_line_MHz": 0.535}, "Zn": {"Vzz_1e21_V_per_m2": 0.87, "asymmetry": 0.0, "isotope": "67Zn", "quadrupole_coupling_size_MHz": 2.57, "highest_NQR_line_MHz": 0.77}, "F1": {"Vzz_1e21_V_per_m2": 14.9, "asymmetry": 0.02}, "F2": {"Vzz_1e21_V_per_m2": 10.3, "asymmetry": 0.01}}}, "ground_state": {"method": "r²SCAN", "program": "dft", "energy_above_hull_meV_per_atom": 5, "magnetic_order": "ferromagnetic", "kind_of_order_is_decided_in_this_method": false}, "notes_on_the_results": {"notes": ["At Rb1, Rb2, Zn, F1 and F2, a coarser mesh of k-points may change the gradient by up to a quarter, or by 0.04 × 10²¹ V/m² where it is small.", "The remaining notes are on the crystal's structure and ground state.", "The magnetic order is undecided, since the lowest states are too close to rank with confidence.", "The Zn ions lie on a symmetry axis and, by a rough count from the net moment, may have their d level partly filled, and no run started from a Jahn–Teller distortion that alternates from ion to ion. So r²SCAN could have missed a gap that needs such a distortion, or an order of the orbitals or charges.", "The ground state's Fermi level lies about 0.2 eV below a gap of about 6.0 eV, with 1 hole between them for every 15 atoms."]}, "run_times": {"this_property": ["r²SCAN single point with electric field gradients, 2 runs (15 atoms, spin-polarised): 15 s (525 k-points) and 20 s (972 k-points) on 16 vCPUs (AMD EPYC)."]}}